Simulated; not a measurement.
{"material": "Y₃Ge₅ on c-BN(001)", "family": "contacts to nitride semiconductors", "design": {"semiconductor": "c-BN", "face": "(001)", "contact": "Y3Ge5"}, "name": "Y₃Ge₅ on c-BN(001)", "semiconductor": "c-BN", "semiconductor_face": "(001)", "contact": "Y3Ge5", "contact_structure": "AlB₂ type with ordered vacancies", "contact_space_group": "P-62m", "spin": "none, so any magnetic order is left out", "terminating_element": null, "segregated_element": null, "method": "Periodic cells of alternating semiconductor and contact, each with two interfaces and its own orientation of the contact, which takes the strain. The learned potential PET-MAD chose each cell's endings and arrangement. Our DFT code then relaxed all but the semiconductor's middle in r²SCAN (PAW, 480 eV). A barrier joins r²SCAN's Fermi level to the bulk's HSE06 band edges through the electrostatic potential in that middle, with spin–orbit coupling in the valence edge. It and the interface energy are means of the cell's two interfaces. The interface energy is against the bulk semiconductor and the strained contact, whose strain energy is the learned potential's, at the chemical potentials given, which are in the middle of any range that is left free, and against the pure element for any added atoms. That with no reservoir has each cell at the potentials that favour it least, of those that the two crystals allow. A relaxation has settled once its forces are under 0.12 eV/Å and the next step promises under 0.03 eV, or once they are under 0.35 eV/Å and two steps have gained under 0.03 eV.", "check_against_measurements": {"summary": "This method failed its comparison with measurements on such contacts. Against published electron barriers of 13 contacts on GaN and AlN, it was 1.16 eV off (root mean square), though studies of n-type and p-type layers differ by more than that among themselves. Within one study, the difference between two contacts was 1.00 eV off, which is worse than the 0.42 eV of predicting none. AlGaN₂, BN, most compounds and interface energies are unchecked. That comparison came before the search was made to favour stoichiometric faces, and a rerun of most of its cases was still worse than predicting none. The calculated gaps of GaN and AlN are 3.15 and 5.61 eV, against a measured 3.43 (Liu et al., MRS Proceedings) and 6.02 (Physical Review B 82, 075208, 2010). So these values are this method's, and aren't known to be a real contact's.", "properties": {}}, "notes": ["every interface is clean and at 0 K; the search lets the outer 3 to 4 Å of each crystal mix, which for a reactive metal can take up most or all of the contact, as that may be only 11 Å thick", "the search is short and can miss the lowest arrangement, and the barriers have no image lowering or band bending", "the k-mesh is shifted to leave out the zone's centre, so states at a band's very edge aren't sampled; a negative barrier means that the Fermi level lies in the band, and its size is rough", "VASP supplied the band edges' small steps from the k-mesh to the true extrema, and the spin–orbit shift", "in choosing the cells, any more or less N than a stoichiometric face has was priced at whichever end of the semiconductor's range of chemical potentials favours it least"], "electron_barrier_eV": 3.56, "hole_barrier_eV": 2.23, "hse06_band_gap_eV": 5.78, "interface_energy_J_per_m2": 3.68, "interface_energy_with_no_reservoir_J_per_m2": 3.97, "values_are": "means over the cells", "cells_without_a_result": 0, "barrier_standard_error_eV": 0.38, "barrier_standard_error_is": "from these cells' scatter", "chemical_potentials_against_the_elements_eV": {"B": -1.32, "N": -1.32, "Y": -1.02, "Ge": -0.61}, "cells": [{"contact_face": "(10-11)", "contact_strains_percent": [4.8, -0.8], "area_angstrom2": 52.2, "formula": "B64Ge18N64Y12", "electron_barrier_eV": 3.94, "hole_barrier_eV": 1.85, "interface_energy_J_per_m2": 3.8, "rough_electron_barriers_at_the_semiconductors_upper_and_lower_faces_from_the_field_in_its_middle_eV": [3.63, 4.25], "k_mesh": [4, 4, 1], "largest_force_eV_per_angstrom": 0.346, "relaxation_settled": true, "thickest_mixed_layer_angstrom": 0.0, "contact_atoms": 30, "contact_atoms_over_3.6_angstrom_from_the_semiconductors": 18, "structure_from_the_learned_potential": {"lattice_angstrom": [[-5.11, -5.11, 0.0], [2.555, -7.665, 0.0], [-0.133, -1.71, 27.896]], "species": ["Ge", "Ge", "Y", "Ge", "Ge", "Ge", "Y", "Y", "B", "B", "B", "B", "N", "N", "N", "N", "N", "N", "N", "N", "B", "B", "B", "B", "B", "B", "B", "B", "N", "N", "N", "N", "N", "N", "N", "N", "B", "B", "B", "B", "B", "B", "B", "B", "N", "N", "N", "N", "N", "N", "N", "N", "B", "B", "B", "B", "B", "B", "B", "B", "N", "N", "N", "N", "N", "N", "N", "N", "B", "B", "B", "B", "B", "B", "B", "B", "N", "N", "N", "N", "N", "N", "N", "N", "B", "B", "B", "B", "B", "B", "B", "B", "N", "N", "N", "N", "N", "N", "N", "N", "B", "B", "B", "B", "B", "B", "B", "B", "N", "N", "N", "N", "N", "N", "N", "N", "B", "B", "B", "B", "B", "B", "B", "B", "N", "N", "N", "N", "N", "N", "N", "N", "B", "B", "B", "B", "Y", "Ge", "Ge", "Y", "Ge", "Y", "Ge", "Ge", "Y", "Ge", "Ge", "Y", "Ge", "Y", "Ge", "Ge", "Y", "Ge", "Ge", "Y", "Ge", "Y"], "cartesian_positions_angstrom": [[-0.689, -9.582, -10.698], [-2.812, -11.197, -10.398], [-2.727, -4.963, -10.208], [-1.534, -7.567, -9.307], [0.204, -5.024, -9.273], [-4.129, -7.422, -8.894], [1.264, -7.654, -7.727], [-1.325, -10.184, -7.694], [-0.347, -5.129, -7.146], [-2.688, -7.658, -7.134], [0.18, -2.544, -7.026], [-2.146, -5.11, -6.979], [-0.025, -3.83, -6.355], [-2.557, -6.39, -6.344], [-2.567, -11.501, -6.333], [-2.542, -8.844, -6.311], [0.011, -8.953, -6.312], [-2.578, -3.929, -6.295], [0.002, -6.322, -6.303], [-0.032, -1.35, -6.268], [-1.327, -11.535, -5.458], [1.307, -6.354, -5.461], [-1.228, -8.915, -5.441], [-3.796, -8.963, -5.423], [1.228, -8.962, -5.423], [-3.859, -6.366, -5.411], [-1.309, -3.803, -5.408], [-1.216, -6.419, -5.401], [-3.831, -7.667, -4.508], [-1.28, -10.222, -4.52], [1.292, -5.099, -4.516], [-1.274, -5.108, -4.503], [1.272, -7.658, -4.506], [-3.844, -5.118, -4.508], [-1.293, -2.562, -4.495], [-1.259, -7.664, -4.497], [-2.559, -5.108, -3.606], [-2.571, -2.558, -3.612], [0.016, -7.662, -3.606], [0.013, -5.108, -3.609], [-0.006, -2.557, -3.603], [-0.013, 0.0, -3.612], [-2.541, -10.219, -3.617], [-2.546, -7.666, -3.603], [-2.555, -3.832, -2.71], [0.0, -8.942, -2.71], [0.0, -6.387, -2.71], [0.0, -3.832, -2.71], [0.0, -1.278, -2.71], [-2.555, -11.497, -2.71], [-2.555, -8.942, -2.71], [-2.555, -6.387, -2.71], [-1.278, -6.387, -1.807], [-1.278, -3.832, -1.807], [-1.278, -1.278, -1.807], [1.278, -6.387, -1.807], [1.278, -3.832, -1.807], [-3.832, -6.387, -1.807], [-3.832, -3.832, -1.807], [-1.278, -8.942, -1.807], [-1.278, -5.11, -0.903], [-1.278, -2.555, -0.903], [1.278, -7.665, -0.903], [1.278, -5.11, -0.903], [-3.832, -7.665, -0.903], [-3.832, -5.11, -0.903], [-1.278, -10.22, -0.903], [-1.278, -7.665, -0.903], [0.0, -7.665, 0.0], [0.0, -5.11, 0.0], [0.0, -2.555, 0.0], [0.0, 0.0, 0.0], [-2.555, -10.22, 0.0], [-2.555, -7.665, 0.0], [-2.555, -5.11, 0.0], [-2.555, -2.555, 0.0], [0.0, -6.387, 0.903], [0.0, -3.832, 0.903], [0.0, -1.278, 0.903], [-2.555, -11.497, 0.903], [-2.555, -8.942, 0.903], [-2.555, -6.387, 0.903], [-2.555, -3.832, 0.903], [0.0, -8.942, 0.903], [1.278, -8.942, 1.807], [1.278, -6.387, 1.807], [1.278, -3.832, 1.807], [-3.832, -6.387, 1.807], [-3.832, -3.832, 1.807], [-1.278, -8.942, 1.807], [-1.278, -6.387, 1.807], [-1.278, -3.832, 1.807], [1.278, -7.665, 2.71], [1.278, -5.11, 2.71], [-3.832, -7.665, 2.71], [-3.832, -5.11, 2.71], [-1.278, -10.22, 2.71], [-1.278, -7.665, 2.71], [-1.278, -5.11, 2.71], [-1.278, -2.555, 2.71], [0.008, -2.566, 3.607], [2.558, -7.662, 3.61], [-2.548, -10.217, 3.614], [-2.554, -7.667, 3.609], [-2.559, -5.118, 3.597], [-0.013, -10.205, 3.598], [0.001, -7.66, 3.616], [0.004, -5.105, 3.616], [-2.573, -3.827, 4.475], [0.002, -1.289, 4.497], [-2.552, -6.395, 4.504], [0.007, -6.382, 4.516], [0.003, -3.834, 4.515], [-2.544, -8.946, 4.521], [-2.547, -11.487, 4.519], [-0.01, -8.932, 4.531], [-1.31, -3.832, 5.376], [-3.859, -6.447, 5.385], [-1.272, -11.469, 5.404], [-1.258, -1.305, 5.398], [-1.236, -6.384, 5.414], [1.271, -6.343, 5.437], [-1.301, -8.921, 5.455], [-3.795, -8.942, 5.461], [-1.361, -5.094, 6.247], [-1.339, -2.578, 6.266], [1.352, -7.68, 6.281], [-3.804, -7.648, 6.31], [-3.829, -5.106, 6.311], [1.267, -5.109, 6.342], [-1.32, -7.631, 6.357], [-1.221, -10.223, 6.368], [-2.531, -5.487, 6.931], [-2.553, -12.707, 7.079], [0.054, -10.022, 7.107], [-2.611, -7.284, 7.143], [-0.074, -3.802, 7.721], [0.069, -7.831, 7.721], [-2.565, -10.559, 7.784], [-3.798, -5.38, 9.144], [-2.426, -8.185, 9.299], [0.193, -9.536, 9.943], [-1.216, -4.893, 10.363], [0.469, -2.858, 10.506], [1.601, -5.607, 11.028], [-0.018, -0.703, 11.767], [-3.201, -3.946, 11.831], [-2.175, -7.001, 12.198], [0.073, -8.816, 12.803], [-0.6, -3.416, 13.282], [-2.518, -9.681, 13.631], [0.413, -6.339, 13.766], [-4.475, -4.872, 14.497], [-3.281, -7.602, 14.948], [-1.603, -5.571, 15.164], [-0.445, -8.583, 15.74], [-0.449, -2.43, 16.189], [1.182, -5.076, 16.408]]}, "structure_relaxed_in_r2scan": {"lattice_angstrom": [[-5.11, -5.11, 0.0], [2.555, -7.665, 0.0], [-0.419, -1.972, 27.858]], "species": ["Ge", "Ge", "Y", "Ge", "Ge", "Ge", "Y", "Y", "B", "B", "B", "B", "N", "N", "N", "N", "N", "N", "N", "N", "B", "B", "B", "B", "B", "B", "B", "B", "N", "N", "N", "N", "N", "N", "N", "N", "B", "B", "B", "B", "B", "B", "B", "B", "N", "N", "N", "N", "N", "N", "N", "N", "B", "B", "B", "B", "B", "B", "B", "B", "N", "N", "N", "N", "N", "N", "N", "N", "B", "B", "B", "B", "B", "B", "B", "B", "N", "N", "N", "N", "N", "N", "N", "N", "B", "B", "B", "B", "B", "B", "B", "B", "N", "N", "N", "N", "N", "N", "N", "N", "B", "B", "B", "B", "B", "B", "B", "B", "N", "N", "N", "N", "N", "N", "N", "N", "B", "B", "B", "B", "B", "B", "B", "B", "N", "N", "N", "N", "N", "N", "N", "N", "B", "B", "B", "B", "Y", "Ge", "Ge", "Y", "Ge", "Y", "Ge", "Ge", "Y", "Ge", "Ge", "Y", "Ge", "Y", "Ge", "Ge", "Y", "Ge", "Ge", "Y", "Ge", "Y"], "cartesian_positions_angstrom": [[-0.644, -9.235, -10.535], [-2.328, -11.226, -10.283], [-2.021, -4.553, -10.073], [-1.87, -7.369, -9.169], [0.624, -5.204, -9.333], [-4.496, -7.752, -9.045], [1.253, -7.645, -7.687], [-1.355, -10.16, -7.664], [-0.302, -5.128, -7.15], [-2.481, -7.663, -7.129], [0.102, -2.561, -7.06], [-2.154, -5.118, -6.997], [-0.012, -3.838, -6.364], [-2.589, -6.388, -6.389], [-2.563, -11.504, -6.342], [-2.538, -8.838, -6.307], [0.012, -8.955, -6.326], [-2.566, -3.938, -6.32], [-0.004, -6.306, -6.313], [-0.024, -1.362, -6.309], [-1.325, -11.558, -5.456], [1.313, -6.331, -5.455], [-1.215, -8.904, -5.426], [-3.791, -8.94, -5.425], [1.234, -8.98, -5.428], [-3.872, -6.385, -5.426], [-1.301, -3.813, -5.409], [-1.209, -6.41, -5.393], [-3.838, -7.668, -4.512], [-1.276, -10.22, -4.527], [1.29, -5.083, -4.52], [-1.283, -5.115, -4.508], [1.284, -7.658, -4.522], [-3.854, -5.134, -4.522], [-1.295, -2.573, -4.508], [-1.258, -7.65, -4.499], [-2.57, -5.115, -3.614], [-2.57, -2.562, -3.616], [0.027, -7.66, -3.612], [0.007, -5.104, -3.612], [-0.01, -2.557, -3.61], [-0.014, -0.003, -3.617], [-2.542, -10.217, -3.623], [-2.55, -7.661, -3.611], [-2.555, -3.832, -2.71], [0.0, -8.942, -2.71], [0.0, -6.387, -2.71], [0.0, -3.832, -2.71], [0.0, -1.278, -2.71], [-2.555, -11.497, -2.71], [-2.555, -8.942, -2.71], [-2.555, -6.387, -2.71], [-1.278, -6.387, -1.807], [-1.278, -3.832, -1.807], [-1.278, -1.278, -1.807], [1.278, -6.387, -1.807], [1.278, -3.832, -1.807], [-3.832, -6.387, -1.807], [-3.832, -3.832, -1.807], [-1.278, -8.942, -1.807], [-1.278, -5.11, -0.903], [-1.278, -2.555, -0.903], [1.278, -7.665, -0.903], [1.278, -5.11, -0.903], [-3.832, -7.665, -0.903], [-3.832, -5.11, -0.903], [-1.278, -10.22, -0.903], [-1.278, -7.665, -0.903], [0.0, -7.665, 0.0], [0.0, -5.11, 0.0], [0.0, -2.555, 0.0], [0.0, 0.0, 0.0], [-2.555, -10.22, 0.0], [-2.555, -7.665, 0.0], [-2.555, -5.11, 0.0], [-2.555, -2.555, 0.0], [0.0, -6.387, 0.903], [0.0, -3.832, 0.903], [0.0, -1.278, 0.903], [-2.555, -11.497, 0.903], [-2.555, -8.942, 0.903], [-2.555, -6.387, 0.903], [-2.555, -3.832, 0.903], [0.0, -8.942, 0.903], [1.278, -8.942, 1.807], [1.278, -6.387, 1.807], [1.278, -3.832, 1.807], [-3.832, -6.387, 1.807], [-3.832, -3.832, 1.807], [-1.278, -8.942, 1.807], [-1.278, -6.387, 1.807], [-1.278, -3.832, 1.807], [1.278, -7.665, 2.71], [1.278, -5.11, 2.71], [-3.832, -7.665, 2.71], [-3.832, -5.11, 2.71], [-1.278, -10.22, 2.71], [-1.278, -7.665, 2.71], [-1.278, -5.11, 2.71], [-1.278, -2.555, 2.71], [0.004, -2.572, 3.607], [2.556, -7.658, 3.611], [-2.551, -10.212, 3.617], [-2.552, -7.669, 3.611], [-2.562, -5.121, 3.6], [-0.01, -10.216, 3.604], [0.003, -7.661, 3.616], [0.006, -5.105, 3.615], [-2.579, -3.834, 4.482], [-0.004, -1.287, 4.498], [-2.558, -6.399, 4.504], [0.013, -6.386, 4.52], [0.003, -3.836, 4.519], [-2.541, -8.946, 4.53], [-2.551, -11.484, 4.526], [-0.002, -8.931, 4.524], [-1.32, -3.833, 5.368], [-3.863, -6.453, 5.388], [-1.268, -11.464, 5.403], [-1.259, -1.309, 5.41], [-1.235, -6.379, 5.415], [1.266, -6.351, 5.45], [-1.286, -8.922, 5.452], [-3.796, -8.949, 5.461], [-1.358, -5.101, 6.233], [-1.335, -2.578, 6.273], [1.348, -7.679, 6.299], [-3.798, -7.653, 6.322], [-3.845, -5.097, 6.328], [1.261, -5.115, 6.356], [-1.32, -7.638, 6.368], [-1.208, -10.218, 6.359], [-2.52, -5.43, 6.959], [-2.564, -12.778, 7.115], [0.068, -10.09, 7.141], [-2.602, -7.315, 7.14], [-0.105, -3.82, 7.713], [0.071, -7.85, 7.732], [-2.542, -10.523, 7.726], [-3.727, -5.461, 9.1], [-2.423, -8.336, 9.246], [0.26, -9.52, 9.971], [-1.116, -4.906, 10.436], [0.478, -2.884, 10.485], [1.717, -5.627, 11.079], [0.023, -0.759, 11.857], [-3.164, -4.103, 11.774], [-2.15, -7.045, 12.216], [-0.292, -9.238, 12.914], [-0.502, -3.438, 13.27], [-2.733, -9.664, 13.73], [0.504, -6.71, 13.68], [-4.257, -4.758, 14.516], [-3.138, -7.588, 15.1], [-1.455, -5.61, 15.104], [-0.359, -8.685, 15.821], [-0.314, -2.481, 16.068], [1.203, -5.223, 16.366]]}}, {"contact_face": "(10-11)", "contact_strains_percent": [4.8, -0.8], "area_angstrom2": 52.2, "formula": "B70Ge18N71Y12", "electron_barrier_eV": 3.18, "hole_barrier_eV": 2.6, "interface_energy_J_per_m2": 3.56, "rough_electron_barriers_at_the_semiconductors_upper_and_lower_faces_from_the_field_in_its_middle_eV": [3.4, 2.96], "k_mesh": [4, 4, 1], "largest_force_eV_per_angstrom": 0.122, "relaxation_settled": true, "thickest_mixed_layer_angstrom": 0.3, "contact_atoms": 30, "contact_atoms_over_3.6_angstrom_from_the_semiconductors": 15, "structure_from_the_learned_potential": {"lattice_angstrom": [[-5.11, 5.11, 0.0], [-2.555, -7.665, 0.0], [1.585, -0.426, 29.12]], "species": ["Ge", "Ge", "Y", "Ge", "Y", "Ge", "Ge", "N", "Y", "N", "N", "B", "B", "B", "B", "B", "B", "B", "N", "N", "N", "N", "N", "N", "N", "N", "B", "B", "B", "B", "B", "B", "B", "B", "N", "N", "N", "N", "N", "N", "N", "N", "B", "B", "B", "B", "B", "B", "B", "B", "N", "N", "N", "N", "N", "N", "N", "N", "B", "B", "B", "B", "B", "B", "B", "B", "N", "N", "N", "N", "N", "N", "N", "N", "B", "B", "B", "B", "B", "B", "B", "B", "N", "N", "N", "N", "N", "N", "N", "N", "B", "B", "B", "B", "B", "B", "B", "B", "N", "N", "N", "N", "N", "N", "N", "N", "B", "B", "B", "B", "B", "B", "B", "B", "N", "N", "N", "N", "N", "N", "N", "N", "B", "B", "B", "B", "B", "B", "B", "B", "N", "N", "N", "N", "N", "N", "N", "N", "B", "B", "B", "B", "B", "B", "B", "N", "N", "N", "Y", "N", "Ge", "Ge", "Y", "Ge", "Y", "Ge", "Ge", "Y", "Ge", "Y", "Ge", "Ge", "Y", "Ge", "Ge", "Y", "Ge", "Y", "Ge", "Ge", "Y"], "cartesian_positions_angstrom": [[-5.812, -1.798, -11.381], [-3.967, -3.488, -11.064], [-4.527, 3.071, -10.24], [-5.719, 0.258, -9.904], [-3.273, -6.194, -9.838], [-2.224, -2.278, -9.257], [-3.285, 0.085, -9.128], [-7.397, -2.605, -8.594], [-5.11, -2.741, -8.292], [-3.79, 2.601, -8.125], [-3.864, -5.006, -8.071], [-7.633, -2.562, -7.238], [-2.561, 2.529, -7.218], [-2.507, -2.54, -7.195], [-4.829, 2.581, -7.143], [-2.852, -5.083, -7.099], [-2.941, 0.004, -7.067], [-4.675, 0.014, -6.969], [-2.52, -3.817, -6.373], [-2.557, -6.384, -6.366], [-5.103, 1.322, -6.356], [-5.138, 3.842, -6.359], [-2.567, -1.307, -6.342], [-5.111, -1.212, -6.34], [-2.554, 1.257, -6.279], [-5.128, -3.904, -6.274], [-6.36, -1.259, -5.454], [-6.373, 1.282, -5.418], [-1.278, -1.279, -5.412], [-3.866, -1.311, -5.408], [-6.346, -3.82, -5.398], [-3.904, -3.829, -5.4], [-1.29, 1.256, -5.394], [-3.79, 1.3, -5.343], [-6.383, 0.005, -4.535], [-1.274, -2.553, -4.529], [-6.385, -2.539, -4.536], [-3.843, -2.564, -4.518], [-1.278, -0.01, -4.518], [-3.824, -5.117, -4.516], [-3.827, -0.005, -4.503], [-3.845, 2.565, -4.485], [-2.545, -5.108, -3.61], [-2.557, -2.557, -3.608], [-2.554, -0.006, -3.592], [-5.117, -2.551, -3.606], [-5.115, -0.001, -3.603], [-5.116, 2.557, -3.592], [0.009, 0.002, -3.611], [-5.104, -5.108, -3.591], [-2.555, -3.832, -2.71], [-2.555, -1.278, -2.71], [-2.555, 1.278, -2.71], [-5.11, -1.278, -2.71], [-5.11, 1.278, -2.71], [-5.11, 3.832, -2.71], [-2.555, -6.387, -2.71], [-5.11, -3.832, -2.71], [-6.387, -1.278, -1.807], [-1.278, -3.832, -1.807], [-1.278, -1.278, -1.807], [-3.832, -3.832, -1.807], [-3.832, -1.278, -1.807], [-3.832, 1.278, -1.807], [-6.387, -3.832, -1.807], [-1.278, 1.278, -1.807], [-6.387, 0.0, -0.903], [-1.278, -2.555, -0.903], [-1.278, 0.0, -0.903], [-3.832, -2.555, -0.903], [-3.832, 0.0, -0.903], [-3.832, 2.555, -0.903], [-6.387, -2.555, -0.903], [-3.832, -5.11, -0.903], [-5.11, -2.555, 0.0], [-5.11, 0.0, 0.0], [-5.11, 2.555, 0.0], [-2.555, -5.11, 0.0], [-2.555, -2.555, 0.0], [-2.555, 0.0, 0.0], [-5.11, -5.11, 0.0], [0.0, 0.0, 0.0], [-5.11, -1.278, 0.903], [-5.11, 1.278, 0.903], [-5.11, 3.832, 0.903], [-2.555, -3.832, 0.903], [-2.555, -1.278, 0.903], [-2.555, 1.278, 0.903], [-5.11, -3.832, 0.903], [-2.555, -6.387, 0.903], [-3.832, -3.832, 1.807], [-3.832, -1.278, 1.807], [-3.832, 1.278, 1.807], [-6.387, -1.278, 1.807], [-1.278, -3.832, 1.807], [-1.278, -1.278, 1.807], [-1.278, 1.278, 1.807], [-6.387, -3.832, 1.807], [-3.832, -2.555, 2.71], [-3.832, 0.0, 2.71], [-3.832, 2.555, 2.71], [-6.387, 0.0, 2.71], [-1.278, -2.555, 2.71], [-1.278, 0.0, 2.71], [-3.832, -5.11, 2.71], [-6.387, -2.555, 2.71], [-2.546, -5.114, 3.602], [-2.551, -2.55, 3.594], [-2.562, 0.015, 3.595], [-5.11, -2.564, 3.602], [-5.11, -0.004, 3.591], [-5.111, 2.56, 3.6], [0.006, 0.001, 3.601], [-2.56, 2.559, 3.606], [-2.549, -6.394, 4.519], [-2.543, -3.828, 4.514], [-5.107, -1.283, 4.51], [-5.105, 1.273, 4.513], [-2.576, 1.288, 4.516], [-2.555, -1.271, 4.507], [-5.113, 3.836, 4.522], [-5.109, -3.837, 4.518], [-6.367, 1.27, 5.387], [-3.835, -1.28, 5.383], [-1.27, -1.184, 5.386], [-1.286, 1.268, 5.402], [-6.388, -1.352, 5.415], [-3.817, -3.837, 5.393], [-3.855, 1.274, 5.414], [-6.395, -3.801, 5.43], [-1.354, 0.034, 6.268], [-3.82, -5.086, 6.318], [-6.324, -2.589, 6.325], [-6.39, -0.011, 6.334], [-3.884, 0.007, 6.357], [-3.779, -2.585, 6.342], [-1.243, -2.58, 6.354], [-3.851, 2.553, 6.367], [-2.498, -2.274, 7.061], [-5.147, -0.322, 7.115], [-2.549, -5.002, 7.172], [-2.551, 2.569, 7.205], [-5.099, 2.606, 7.192], [-5.12, -2.663, 7.229], [-2.544, 0.057, 7.215], [-2.405, -1.234, 8.045], [-2.444, 1.32, 8.134], [-5.225, -1.367, 8.166], [-2.682, -7.398, 8.245], [-2.505, -4.884, 8.539], [-5.313, 2.617, 9.344], [-3.661, -1.474, 9.398], [-4.438, -4.312, 9.569], [-3.459, 1.022, 9.837], [-6.205, -0.114, 10.276], [-6.626, -3.195, 11.166], [-0.994, 0.891, 11.167], [-1.92, -1.835, 11.823], [-3.39, -4.458, 12.289], [-3.447, 1.867, 12.799], [-4.61, -1.258, 13.091], [-6.174, 0.773, 13.275], [-2.357, -7.095, 13.913], [-2.597, -0.502, 14.516], [-5.675, 2.846, 14.678], [-3.577, -3.399, 15.059], [-2.867, 1.994, 15.743], [-5.168, 0.134, 16.102], [-6.273, -3.127, 16.522], [-2.964, -5.965, 16.615], [-1.534, -1.044, 17.241]]}, "structure_relaxed_in_r2scan": {"lattice_angstrom": [[-5.11, 5.11, 0.0], [-2.555, -7.665, 0.0], [1.518, -0.404, 29.165]], "species": ["Ge", "Ge", "Y", "Ge", "Y", "Ge", "Ge", "N", "Y", "N", "N", "B", "B", "B", "B", "B", "B", "B", "N", "N", "N", "N", "N", "N", "N", "N", "B", "B", "B", "B", "B", "B", "B", "B", "N", "N", "N", "N", "N", "N", "N", "N", "B", "B", "B", "B", "B", "B", "B", "B", "N", "N", "N", "N", "N", "N", "N", "N", "B", "B", "B", "B", "B", "B", "B", "B", "N", "N", "N", "N", "N", "N", "N", "N", "B", "B", "B", "B", "B", "B", "B", "B", "N", "N", "N", "N", "N", "N", "N", "N", "B", "B", "B", "B", "B", "B", "B", "B", "N", "N", "N", "N", "N", "N", "N", "N", "B", "B", "B", "B", "B", "B", "B", "B", "N", "N", "N", "N", "N", "N", "N", "N", "B", "B", "B", "B", "B", "B", "B", "B", "N", "N", "N", "N", "N", "N", "N", "N", "B", "B", "B", "B", "B", "B", "B", "N", "N", "N", "Y", "N", "Ge", "Ge", "Y", "Ge", "Y", "Ge", "Ge", "Y", "Ge", "Y", "Ge", "Ge", "Y", "Ge", "Ge", "Y", "Ge", "Y", "Ge", "Ge", "Y"], "cartesian_positions_angstrom": [[-5.721, -1.82, -11.418], [-3.837, -3.481, -11.154], [-4.511, 3.101, -10.172], [-5.53, 0.218, -9.992], [-3.159, -6.138, -9.815], [-2.109, -2.408, -9.251], [-3.097, 0.017, -9.17], [-7.31, -2.55, -8.566], [-5.028, -2.761, -8.29], [-3.805, 2.593, -8.113], [-3.848, -5.014, -8.059], [-7.623, -2.55, -7.221], [-2.576, 2.516, -7.221], [-2.394, -2.561, -7.199], [-4.925, 2.594, -7.191], [-2.842, -5.085, -7.088], [-2.954, 0.006, -7.112], [-4.666, 0.02, -6.923], [-2.512, -3.829, -6.361], [-2.563, -6.381, -6.353], [-5.114, 1.324, -6.34], [-5.128, 3.858, -6.349], [-2.556, -1.314, -6.361], [-5.112, -1.219, -6.337], [-2.566, 1.254, -6.289], [-5.124, -3.902, -6.27], [-6.366, -1.262, -5.452], [-6.373, 1.281, -5.42], [-1.277, -1.273, -5.429], [-3.848, -1.326, -5.432], [-6.354, -3.813, -5.419], [-3.898, -3.833, -5.412], [-1.303, 1.254, -5.406], [-3.799, 1.307, -5.367], [-6.387, 0.009, -4.526], [-1.28, -2.552, -4.525], [-6.386, -2.54, -4.525], [-3.841, -2.567, -4.513], [-1.277, -0.011, -4.518], [-3.823, -5.121, -4.51], [-3.826, -0.006, -4.506], [-3.844, 2.567, -4.49], [-2.551, -5.111, -3.613], [-2.559, -2.558, -3.614], [-2.557, -0.005, -3.606], [-5.118, -2.552, -3.611], [-5.107, -0.002, -3.613], [-5.114, 2.558, -3.605], [0.005, 0.002, -3.615], [-5.109, -5.108, -3.603], [-2.555, -3.832, -2.71], [-2.555, -1.278, -2.71], [-2.555, 1.278, -2.71], [-5.11, -1.278, -2.71], [-5.11, 1.278, -2.71], [-5.11, 3.832, -2.71], [-2.555, -6.387, -2.71], [-5.11, -3.832, -2.71], [-6.387, -1.278, -1.807], [-1.278, -3.832, -1.807], [-1.278, -1.278, -1.807], [-3.832, -3.832, -1.807], [-3.832, -1.278, -1.807], [-3.832, 1.278, -1.807], [-6.387, -3.832, -1.807], [-1.278, 1.278, -1.807], [-6.387, 0.0, -0.903], [-1.278, -2.555, -0.903], [-1.278, 0.0, -0.903], [-3.832, -2.555, -0.903], [-3.832, 0.0, -0.903], [-3.832, 2.555, -0.903], [-6.387, -2.555, -0.903], [-3.832, -5.11, -0.903], [-5.11, -2.555, 0.0], [-5.11, 0.0, 0.0], [-5.11, 2.555, 0.0], [-2.555, -5.11, 0.0], [-2.555, -2.555, 0.0], [-2.555, 0.0, 0.0], [-5.11, -5.11, 0.0], [0.0, 0.0, 0.0], [-5.11, -1.278, 0.903], [-5.11, 1.278, 0.903], [-5.11, 3.832, 0.903], [-2.555, -3.832, 0.903], [-2.555, -1.278, 0.903], [-2.555, 1.278, 0.903], [-5.11, -3.832, 0.903], [-2.555, -6.387, 0.903], [-3.832, -3.832, 1.807], [-3.832, -1.278, 1.807], [-3.832, 1.278, 1.807], [-6.387, -1.278, 1.807], [-1.278, -3.832, 1.807], [-1.278, -1.278, 1.807], [-1.278, 1.278, 1.807], [-6.387, -3.832, 1.807], [-3.832, -2.555, 2.71], [-3.832, 0.0, 2.71], [-3.832, 2.555, 2.71], [-6.387, 0.0, 2.71], [-1.278, -2.555, 2.71], [-1.278, 0.0, 2.71], [-3.832, -5.11, 2.71], [-6.387, -2.555, 2.71], [-2.555, -5.118, 3.61], [-2.557, -2.556, 3.606], [-2.554, 0.003, 3.61], [-5.113, -2.556, 3.621], [-5.11, -0.003, 3.61], [-5.108, 2.561, 3.616], [0.005, -0.001, 3.616], [-2.558, 2.561, 3.616], [-2.55, -6.394, 4.51], [-2.562, -3.832, 4.506], [-5.111, -1.279, 4.517], [-5.116, 1.279, 4.504], [-2.561, 1.289, 4.5], [-2.55, -1.287, 4.508], [-5.101, 3.835, 4.531], [-5.112, -3.833, 4.53], [-6.397, 1.262, 5.383], [-3.837, -1.251, 5.401], [-1.251, -1.226, 5.415], [-1.272, 1.26, 5.402], [-6.396, -1.312, 5.442], [-3.834, -3.822, 5.414], [-3.833, 1.27, 5.403], [-6.399, -3.816, 5.486], [-1.343, 0.022, 6.258], [-3.832, -5.094, 6.318], [-6.326, -2.559, 6.346], [-6.41, 0.0, 6.302], [-3.858, 0.011, 6.304], [-3.792, -2.553, 6.356], [-1.247, -2.62, 6.346], [-3.846, 2.522, 6.377], [-2.488, -2.304, 7.05], [-5.138, 0.075, 7.195], [-2.553, -4.978, 7.142], [-2.557, 2.505, 7.194], [-5.1, 2.168, 7.25], [-5.124, -2.502, 7.236], [-2.557, 0.039, 7.173], [-2.375, -1.251, 8.018], [-2.424, 1.29, 8.13], [-5.214, -1.208, 8.162], [-2.711, -7.581, 8.223], [-2.532, -4.78, 8.503], [-5.261, 2.519, 9.45], [-3.681, -1.484, 9.336], [-4.438, -4.326, 9.591], [-3.305, 0.923, 9.838], [-6.237, -0.168, 10.142], [-6.727, -3.244, 11.19], [-1.038, 0.939, 11.17], [-1.961, -1.849, 11.791], [-3.467, -4.437, 12.331], [-3.508, 1.881, 12.87], [-4.618, -1.333, 13.111], [-6.199, 0.72, 13.225], [-2.41, -7.093, 13.942], [-2.644, -0.556, 14.528], [-5.839, 2.828, 14.638], [-3.559, -3.413, 15.097], [-2.878, 2.092, 15.848], [-5.166, 0.161, 16.09], [-6.263, -3.059, 16.556], [-3.023, -5.958, 16.671], [-1.484, -1.018, 17.275]]}}], "notes_on_the_results": {"notes": ["in cell 2 one or more of the contact's atoms have at least four N neighbours, as in their nitride, which the mixed layer's thickness can miss; the barrier is that of this reacted interface", "the search could add or remove atoms at the chemical potentials given, as if from a reservoir, and the interface energy includes what that gained; had the two crystals been their only source, with pure elements left over, the same cells would give 3.97 J/m², or less if those elements reacted in turn"]}, "run_times": ["structure search with the learned potential PET-MAD, 2 runs (158 to 171 atoms): 1,211 to 1,413 s each on 16 vCPUs (AMD EPYC).", "r²SCAN relaxation in our DFT code, 2 runs (158 to 171 atoms): 265 to 343 s each on 16 vCPUs (AMD EPYC).", "r²SCAN single point in our DFT code (158 atoms): 664 s on 16 vCPUs (Intel Xeon).", "r²SCAN single point in our DFT code (171 atoms): 94 s on 16 vCPUs (AMD EPYC)."]}